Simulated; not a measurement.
{"formula": "Sc12Mg3Zr", "space_group": "P4/mmm", "property": "magnetic moments under pressure", "method": {"name": "r²SCAN, from cells of slightly less and more volume with the shape and atoms relaxed, at 0 K", "program": "dft", "known_error": "In our tests of r²SCAN on three strongly magnetic metals, the net moment's fall with pressure was within 12% of the measured one in two of them, but three times too small in YFe₂, and in 29 crystals whose d ln m/d ln V was 1 or more, another meta-GGA found no magnetic order in half, and typically differed by a factor of two in the rest."}, "notes": ["The remaining notes are on the crystal's structure and ground state.", "r²SCAN can give a metal moments that are too large, or that the real one lacks, and can choose the wrong order."], "caution": "The crystal's structure or ground state is in some doubt; see the notes after the results.", "structure": {"cell": {"a": 4.619, "c": 18.349}, "sites": [["Sc", "1a", 0, 0, 0], ["Sc", "1b", 0, 0, 0.5], ["Sc", "2g", 0, 0, 0.2475], ["Sc", "4i", 0, 0.5, 0.1258], ["Sc", "4i", 0, 0.5, 0.3784], ["Mg", "1c", 0.5, 0.5, 0], ["Mg", "2h", 0.5, 0.5, 0.2506], ["Zr", "1d", 0.5, 0.5, 0.5]], "relaxed_in": "r²SCAN", "starting_structure": "a calculated one from the Alexandria database"}, "values": {"log_moment_slope_with_log_volume": 0.75, "hydrostatic_bulk_modulus_GPa": 54.1}, "ground_state": {"method": "r²SCAN", "program": "dft", "energy_above_hull_meV_per_atom": 56, "magnetic_order": "antiferromagnetic", "kind_of_order_is_decided_in_this_method": false}, "notes_on_the_results": {"notes": ["With 2% less and more volume (steps of 0.02 in ln V), and the shape and atoms relaxed, in the same magnetic order, the pressure changes by +1.12 and −1.05 GPa, which is a bulk modulus of 54.1 GPa. Each 1% of volume changes a by 0.34% and c by 0.32%.", "The integral of the spin density's size, which is 0.53 μB per atom, changes by −1.54% when squeezed and by +1.47% when stretched, so d ln m/d ln V is 0.75.", "The remaining notes are on the crystal's structure and ground state.", "The magnetic order is undecided, since the lowest states are too close to rank with confidence."]}, "run_times": {"this_property": ["r²SCAN relaxation in a fixed cell, 5 runs (32 atoms, 128 k-points, spin-polarised): from 69 s (1 step) to 6.0 min (4 steps) on 16 vCPUs, summing to 17 min."]}}